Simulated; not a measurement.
{"formula": "Ti5Sn", "space_group": "P-62m", "property": "Mössbauer parameters", "of": {"nucleus": "119Sn"}, "method": {"name": "r²SCAN", "program": "dft", "known_error": "In our tests its isomer shifts missed 27 measured ones by 0.12 mm/s on average, and its splittings were typically a quarter off, and too large for tin(II)."}, "notes": ["The parameters are for atoms at rest. Velocities are for the γ ray of 23.87 keV. The splitting has the sign of eQVzz, for the excited level's tabulated quadrupole moment Q of −132 mb (Stone, IAEA, INDC(NDS)-0833, 2021).", "The hyperfine field rests on the calculated magnetic order, leaves out its orbital and dipolar parts, and isn't given as a value. At Sb in Pd₂MnSb it was 15% too large (Phys. Rev. C 13, OSTI 7362589).", "The isomer shift is against CaSnO₃ or SnO₂, from the density at the nucleus by a straight line that is fitted to the measured shifts of 27 sites. How well it ranks similar crystals hasn't been tested.", "Spin–orbit coupling is left out, which can move the gradients at and beside Sn. In our tests it moved some heavy elements' by next to nothing, and Bi's in Bi₂Se₃ by over half.", "The gradients are those of the magnetic state, whose order, uneven filling of the orbitals or slight distortion can give a site a gradient or an asymmetry that the structure's symmetry forbids."], "caution": "The crystal's structure or ground state is in some doubt; see the notes after the results.", "values": {"sites": {"Sn": {"isomer_shift_mm_per_s": 1.51, "quadrupole_splitting_mm_per_s": 0.19, "Vzz_1e21_V_per_m2": -2.26, "asymmetry": 0, "Vzz_axis": "along c", "contact_hyperfine_field_T": null}}}, "structure": {"cell": {"a": 5.09, "c": 4.776}, "sites": [["Ti", "2c", "1/3", "2/3", 0], ["Ti", "3g", 0.3245, 0, 0.5], ["Sn", "1a", 0, 0, 0]], "relaxed_in": "r²SCAN", "starting_structure": "a calculated one from the Open Quantum Materials Database"}, "ground_state": {"method": "r²SCAN", "program": "dft", "energy_above_hull_meV_per_atom": 75, "magnetic_order": "ferrimagnetic", "kind_of_order_is_decided_in_this_method": false}, "notes_on_the_results": {"notes": ["At Sn the calculation gives a contact hyperfine field of +1.1 T, counted as positive along the crystal's net spin moment.", "By Löwdin's projections, Sn's valence shell holds 1.36 s and 3.40 p electrons, of which the p orbital along the axis of Vzz holds 1.15 electrons, and the two across it 1.12 each on average. These counts move charge from anions to cations, so they compare only between sites with like neighbours, and to about 0.03 electron. In our tests an imbalance of under 0.2 electron followed the gradient poorly. In a few test crystals an s electron was worth about +3.6 mm/s of shift, and a p electron −0.4.", "The remaining notes are on the crystal's structure and ground state.", "Another structure of this formula, one from Alexandria in space group Cmmm, lies 55 meV per atom below the crystal.", "The magnetic order is undecided, since the lowest states are too close to rank with confidence. DFT often gives a metal weak moments that the real one lacks, so this one's may not be real."]}, "run_times": {"this_property": ["r²SCAN single point with electric field gradients, 2 runs (6 atoms, spin-polarised): 44 s (13×13×13 k-mesh) and 80 s (4,352 k-points) on 16 vCPUs (Intel Xeon).", "r²SCAN single point (6 atoms, 1,100 k-points, spin-polarised): 2.6 min on 4 vCPUs (Intel Xeon).", "Together these used 43 vCPU-minutes."]}}